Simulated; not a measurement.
{"material": "amorphous B₀.₆Hf₀.₄O₁.₇ on monolayer MoTe₂", "family": "amorphous insulators on monolayer channels", "design": {"channel": "MoTe2", "host": "B", "guest": "Hf", "share": 0.4, "nitrogen": 0}, "what": "one periodic stack of amorphous B₀.₆Hf₀.₄O₁.₇ and monolayer MoTe₂, with two interfaces", "formula": "Hf24Mo12B36H8O106Te24", "method": "A stack is periodic, with one perfect trigonal prismatic sheet of 12 formula units between the two faces of a film of the insulator. The film was melted and quenched alone by the learned potential PET-MAD, with every mass set to 25 u, and four hydrogens on each face, which extra anions balance (two H₂O in an oxide). Restraints kept it within 21 Å, the anions apart, and each hydrogen on an anion near its face. That potential, with D3's dispersion, laid the sheet on the film and set the stack's height. Then r²SCAN+rVV10 relaxed its atoms for up to about eight steps at Γ, and r²SCAN at one other k-point lined up the sheet and the film's middle by the potentials at their atoms. The insulator's edges are medians over 6 cells of the glass alone, which PET-MAD quenched and r²SCAN relaxed. They are from PBE0 with 1/ε∞ of exact exchange, in one snapshot of PET-MAD's zero-point and 300 K vibrations. The sheet is cut from the 2H crystal, as r²SCAN+rVV10 relaxes that. Its edges are the free sheet's in HSE06, each moved as spin–orbit coupling moves r²SCAN's. The code is our DFT code, but for the crystal, the spin–orbit shifts and the glass's ε∞, which are VASP's.", "check_against_measurements": {"summary": "This method failed its check, against 20 barriers for holes by photoemission on MoS₂ and WS₂ of one or more layers. A change of insulator was 1.31 eV off (root mean square), where 0.5 was allowed and predicting no change gives 1.28. The values were 1.0 eV off, and the worst, one each of TiO₂ and ZnO, 2.5 eV. Three changes of channel on silica were 0.95 eV off, against 0.57. Six conduction edges by internal photoemission were from 0.4 eV too low to 1.4 eV too high. These figures are from before hydrogen was tethered to the anions in the melt. The channel's gap, which the barrier for electrons subtracts, is unchecked, as are the density, the permittivity and the bonds.", "properties": {}}, "caveats": ["The barriers rest on the dipoles of the film's faces, which the potential and the assumed amount of hydrogen set, and the standard errors leave that out. The potential feels no long-range field, and nothing keeps a film unpolarised. So a stack's barriers are for the film's middle, between faces whose own can differ by 2 eV. An insulator that is grown on a sheet may meet it quite differently, and its screening of the sheet's gap isn't included.", "A stack has a gap if r²SCAN gives it over 0.3 eV at its one k-point. The others are averaged in, and the mean is unsound if they are the majority.", "By our own rule, a cell is partly crystallised if its cations' strongest Bragg peak is over half a perfect crystal's. Glassy ones have 0.15 to 0.4 of it, and some lie between.", "The hybrid's gaps of these glasses can miss those of real films by about 2 eV either way. Silica's is 9.9 eV against a measured 8.9 (Afanas'ev and Stesmans, 2000).", "The quick quench leaves defects in some films, such as molecules of water, or silicon with under four anions."], "this_stack": {"electron_barrier_ev": 2.273, "hole_barrier_ev": 4.241, "r2scan_gap_at_one_k_point_ev": 1.512}, "mean_of_all_stacks": {"electron_barrier_ev": 2.137, "hole_barrier_ev": 4.378, "percent_with_a_gap": 100.0}, "partly_crystallised": false, "strongest_bragg_peak_of_the_cations": 0.153, "closest_pair_across_without_hydrogen": {"atoms": "Te–B", "angstrom": 3.25}, "hydrogens_on_no_anion": 0, "oxygens_with_two_or_more_hydrogens": 0, "quench_ps": 14.1, "structure_from_learned_potential": {"lattice_angstrom": [[12.271, 0.0, 0.0], [-6.135, 10.627, 0.0], [0.0, 0.0, 27.327]], "sites_fractional": [["Mo", 0.1591, 0.6689, 0.0644], ["Te", 0.8241, 0.3343, 0.9988], ["Te", 0.826, 0.3358, 0.1306], ["Mo", 0.3244, 0.001, 0.0656], ["Te", 0.9916, 0.668, 0.999], ["Te", 0.9924, 0.6684, 0.1303], ["Mo", 0.1584, 0.1691, 0.0646], ["Te", 0.8263, 0.8359, 0.9987], ["Te", 0.8248, 0.8349, 0.1302], ["Mo", 0.324, 0.5007, 0.0637], ["Te", 0.9921, 0.1688, 0.9981], ["Te", 0.9916, 0.169, 0.1303], ["Mo", 0.4915, 0.8361, 0.0641], ["Te", 0.1572, 0.5011, 0.998], ["Te", 0.1586, 0.5017, 0.1298], ["Mo", 0.4917, 0.3371, 0.0656], ["Te", 0.159, 0.0021, 0.999], ["Te", 0.1577, 0.002, 0.1306], ["Mo", 0.6592, 0.6686, 0.0641], ["Te", 0.325, 0.3341, 0.9985], ["Te", 0.3243, 0.3362, 0.1307], ["Mo", 0.8259, 0.0027, 0.0645], ["Te", 0.4919, 0.6685, 0.9984], ["Te", 0.491, 0.6681, 0.1285], ["Mo", 0.6589, 0.169, 0.0656], ["Te", 0.3248, 0.8362, 0.9986], ["Te", 0.3257, 0.8346, 0.131], ["Mo", 0.8248, 0.5017, 0.0649], ["Te", 0.4904, 0.1694, 0.0012], ["Te", 0.4918, 0.1694, 0.1311], ["Mo", 0.992, 0.8352, 0.0646], ["Te", 0.6583, 0.5008, 0.9989], ["Te", 0.6591, 0.5034, 0.1311], ["Mo", 0.9915, 0.3348, 0.0643], ["Te", 0.6594, 0.003, 0.9991], ["Te", 0.6583, 0.0015, 0.1302], ["B", 0.3478, 0.1934, 0.52], ["O", 0.2162, 0.3422, 0.6118], ["O", 0.3306, 0.1163, 0.6586], ["O", 0.2062, 0.7473, 0.2833], ["O", 0.7399, 0.7204, 0.494], ["O", 0.6208, 0.8393, 0.239], ["B", 0.1588, 0.8934, 0.7057], ["O", 0.5304, 0.8704, 0.7025], ["O", 0.4898, 0.4708, 0.6044], ["B", 0.2785, 0.126, 0.7107], ["Hf", 0.7347, 0.5733, 0.7564], ["B", 0.9598, 0.494, 0.6293], ["O", 0.714, 0.9305, 0.5418], ["O", 0.2479, 0.224, 0.7009], ["B", 0.5643, 0.9947, 0.6989], ["O", 0.5045, 0.492, 0.4944], ["O", 0.2437, 0.5829, 0.3484], ["O", 0.2791, 0.4613, 0.5354], ["Hf", 0.3646, 0.9616, 0.7733], ["B", 0.1219, 0.8756, 0.8173], ["B", 0.9491, 0.1787, 0.2857], ["B", 0.9327, 0.7584, 0.701], ["O", 0.19, 0.162, 0.8648], ["O", 0.763, 0.9427, 0.6247], ["B", 0.1742, 0.9378, 0.4231], ["Hf", 0.3661, 0.3189, 0.6345], ["O", 0.4284, 0.438, 0.7017], ["O", 0.3042, 0.051, 0.5192], ["Hf", 0.6548, 0.2433, 0.7706], ["O", 0.4049, 0.5823, 0.7472], ["Hf", 0.1288, 0.6119, 0.8028], ["O", 0.8393, 0.1691, 0.6259], ["O", 0.9047, 0.8467, 0.7165], ["O", 0.9331, 0.6753, 0.583], ["B", 0.5066, 0.7185, 0.2444], ["Hf", 0.7234, 0.2456, 0.6424], ["B", 0.4459, 0.1395, 0.6362], ["B", 0.8469, 0.065, 0.6155], ["Hf", 0.7033, 0.8623, 0.4775], ["O", 0.736, 0.5467, 0.4535], ["O", 0.1057, 0.9902, 0.4347], ["O", 0.0088, 0.1595, 0.4055], ["O", 0.1366, 0.8117, 0.434], ["B", 0.0351, 0.0444, 0.587], ["O", 0.8547, 0.2209, 0.4095], ["O", 0.8712, 0.2777, 0.5323], ["Hf", 0.7072, 0.9226, 0.3162], ["O", 0.2815, 0.6372, 0.4582], ["Hf", 0.5796, 0.3802, 0.4541], ["O", 0.9842, 0.1473, 0.6915], ["O", 0.0624, 0.6535, 0.3474], ["O", 0.0736, 0.3787, 0.3953], ["Hf", 0.3744, 0.7582, 0.3197], ["O", 0.4586, 0.0259, 0.4457], ["O", 0.0181, 0.601, 0.4508], ["O", 0.4609, 0.349, 0.4018], ["O", 0.4962, 0.0913, 0.3662], ["O", 0.8391, 0.4644, 0.6127], ["B", 0.8309, 0.5568, 0.5856], ["O", 0.7795, 0.2777, 0.8208], ["O", 0.1666, 0.4448, 0.7804], ["O", 0.849, 0.6731, 0.8094], ["O", 0.4315, 0.8948, 0.5214], ["B", 0.1518, 0.4826, 0.7338], ["B", 0.532, 0.0289, 0.3319], ["Hf", 0.1608, 0.6373, 0.4035], ["B", 0.079, 0.6788, 0.2997], ["O", 0.0487, 0.2776, 0.2977], ["O", 0.3735, 0.3554, 0.8034], ["O", 0.1885, 0.5999, 0.8687], ["O", 0.0687, 0.3607, 0.5682], ["O", 0.6404, 0.7408, 0.5873], ["B", 0.8019, 0.6641, 0.4708], ["Hf", 0.4887, 0.0745, 0.5259], ["O", 0.6428, 0.3961, 0.7725], ["O", 0.2399, 0.9816, 0.8214], ["O", 0.0635, 0.6063, 0.6191], ["Hf", 0.3378, 0.1888, 0.8258], ["O", 0.0033, 0.1701, 0.8568], ["O", 0.1607, 0.4092, 0.6969], ["Hf", 0.2247, 0.0036, 0.587], ["O", 0.9643, 0.104, 0.5935], ["Hf", 0.2672, 0.3602, 0.7523], ["O", 0.0289, 0.2346, 0.4979], ["O", 0.8551, 0.9964, 0.7787], ["B", 0.7436, 0.205, 0.5299], ["Hf", 0.6033, 0.5818, 0.5541], ["O", 0.6114, 0.6247, 0.7363], ["O", 0.8494, 0.0808, 0.2731], ["B", 0.0199, 0.7112, 0.4521], ["O", 0.1502, 0.8203, 0.5905], ["Hf", 0.6699, 0.1379, 0.4158], ["B", 0.1027, 0.1679, 0.8368], ["O", 0.6181, 0.9372, 0.4358], ["Hf", 0.3711, 0.5375, 0.4733], ["O", 0.9314, 0.3658, 0.883], ["B", 0.4882, 0.5502, 0.7256], ["O", 0.6654, 0.2001, 0.5667], ["O", 0.2695, 0.8973, 0.7124], ["O", 0.7789, 0.8071, 0.2958], ["Hf", 0.4316, 0.8284, 0.4563], ["O", 0.1552, 0.0038, 0.717], ["O", 0.0549, 0.7887, 0.6903], ["B", 0.7642, 0.6996, 0.2842], ["O", 0.5438, 0.7878, 0.3375], ["O", 0.4826, 0.2473, 0.5076], ["B", 0.7673, 0.8969, 0.8047], ["B", 0.9015, 0.0379, 0.4081], ["O", 0.8015, 0.8269, 0.8338], ["B", 0.7018, 0.8667, 0.5851], ["O", 0.124, 0.176, 0.7847], ["B", 0.0524, 0.704, 0.5983], ["O", 0.2847, 0.0063, 0.3968], ["Hf", 0.4932, 0.7711, 0.7615], ["O", 0.8824, 0.9851, 0.4538], ["O", 0.9539, 0.3941, 0.652], ["O", 0.4908, 0.1242, 0.8189], ["O", 0.3452, 0.46, 0.4065], ["B", 0.1969, 0.3918, 0.5688], ["O", 0.6743, 0.1309, 0.4919], ["O", 0.0695, 0.0275, 0.5412], ["O", 0.7552, 0.598, 0.2723], ["O", 0.952, 0.4866, 0.8118], ["O", 0.5142, 0.7191, 0.4775], ["O", 0.7246, 0.525, 0.5618], ["O", 0.3336, 0.8019, 0.3907], ["O", 0.1203, 0.7697, 0.8032], ["O", 0.5227, 0.6163, 0.2448], ["B", 0.4357, 0.4936, 0.2612], ["O", 0.1431, 0.5864, 0.7303], ["O", 0.6416, 0.8564, 0.8019], ["B", 0.9861, 0.286, 0.5294], ["O", 0.4458, 0.2105, 0.8854], ["O", 0.3668, 0.8026, 0.7916], ["O", 0.9301, 0.738, 0.4667], ["O", 0.7511, 0.2866, 0.7115], ["O", 0.3595, 0.141, 0.7502], ["O", 0.6105, 0.0644, 0.6589], ["O", 0.4705, 0.4056, 0.253], ["O", 0.5429, 0.0488, 0.7416], ["O", 0.3278, 0.4655, 0.2841], ["B", 0.3587, 0.3562, 0.3904], ["Hf", 0.0358, 0.2878, 0.6462], ["B", 0.404, 0.0365, 0.4029], ["B", 0.5058, 0.1503, 0.8694], ["Hf", 0.0939, 0.1174, 0.4754], ["O", 0.2632, 0.2806, 0.3605], ["B", 0.8895, 0.7937, 0.8221], ["B", 0.888, 0.3776, 0.8381], ["O", 0.3285, 0.2126, 0.5734], ["O", 0.4184, 0.0531, 0.5992], ["O", 0.9951, 0.6488, 0.263], ["O", 0.6556, 0.0591, 0.3404], ["O", 0.8456, 0.6322, 0.6995], ["B", 0.9788, 0.2614, 0.4049], ["O", 0.4543, 0.9441, 0.3006], ["O", 0.8263, 0.9779, 0.3706], ["O", 0.2733, 0.2235, 0.4888], ["O", 0.0161, 0.8873, 0.8224], ["Hf", 0.9966, 0.0318, 0.7349], ["O", 0.0868, 0.0174, 0.6247], ["O", 0.3989, 0.7176, 0.2499], ["O", 0.6562, 0.2868, 0.4267], ["Hf", 0.2072, 0.4017, 0.3403], ["O", 0.5754, 0.1108, 0.8941], ["O", 0.5498, 0.2491, 0.6449], ["H", 0.9059, 0.6136, 0.2711], ["H", 0.6871, 0.8274, 0.2257], ["H", 0.5597, 0.446, 0.2464], ["H", 0.2141, 0.7651, 0.2487], ["H", 0.0158, 0.4349, 0.8888], ["H", 0.5933, 0.1422, 0.9271], ["H", 0.9445, 0.1706, 0.8337], ["H", 0.2651, 0.6063, 0.8802]]}, "structure_after_r2scan": {"lattice_angstrom": [[12.271, 0.0, 0.0], [-6.135, 10.627, 0.0], [0.0, 0.0, 27.327]], "sites_fractional": [["Mo", 0.1432, 0.6637, 0.068], ["Te", 0.801, 0.3313, 0.0011], ["Te", 0.8012, 0.3317, 0.1355], ["Mo", 0.2911, 0.9876, 0.0687], ["Te", 0.9679, 0.6645, 0.0053], ["Te", 0.9678, 0.6641, 0.1305], ["Mo", 0.1435, 0.1643, 0.0681], ["Te", 0.8014, 0.8317, 0.0006], ["Te", 0.8006, 0.83, 0.1351], ["Mo", 0.291, 0.4875, 0.0677], ["Te", 0.9677, 0.1642, 0.0054], ["Te", 0.9681, 0.1649, 0.1306], ["Mo", 0.4676, 0.8403, 0.0682], ["Te", 0.1337, 0.4971, 0.0003], ["Te", 0.1343, 0.4972, 0.1357], ["Mo", 0.4676, 0.3405, 0.0682], ["Te", 0.1346, 0.9976, 0.0006], ["Te", 0.1338, 0.9975, 0.1358], ["Mo", 0.6432, 0.6634, 0.0675], ["Te", 0.3009, 0.3302, 0.0002], ["Te", 0.301, 0.3312, 0.1358], ["Mo", 0.7921, 0.9893, 0.0684], ["Te", 0.467, 0.664, 0.0053], ["Te", 0.4674, 0.6636, 0.1292], ["Mo", 0.643, 0.1639, 0.0685], ["Te", 0.3009, 0.8311, 0.0007], ["Te", 0.3005, 0.8298, 0.1359], ["Mo", 0.7918, 0.4894, 0.068], ["Te", 0.4664, 0.1634, 0.0068], ["Te", 0.4673, 0.1646, 0.131], ["Mo", 0.968, 0.8398, 0.068], ["Te", 0.6338, 0.4968, 0.0001], ["Te", 0.6345, 0.4979, 0.1356], ["Mo", 0.9679, 0.3398, 0.068], ["Te", 0.6345, 0.9974, 0.0008], ["Te", 0.634, 0.9981, 0.136], ["B", 0.3494, 0.1949, 0.5184], ["O", 0.2202, 0.3402, 0.6114], ["O", 0.3289, 0.1049, 0.6574], ["O", 0.2028, 0.7324, 0.2822], ["O", 0.7449, 0.7226, 0.4904], ["O", 0.6236, 0.8258, 0.2422], ["B", 0.1685, 0.8969, 0.7047], ["O", 0.5289, 0.8679, 0.6974], ["O", 0.4929, 0.4752, 0.6006], ["B", 0.2863, 0.1265, 0.7092], ["Hf", 0.7676, 0.553, 0.7691], ["B", 0.9625, 0.4956, 0.6301], ["O", 0.7132, 0.9302, 0.5394], ["O", 0.2596, 0.2262, 0.6987], ["B", 0.5598, 0.9913, 0.6969], ["O", 0.512, 0.4914, 0.4926], ["O", 0.252, 0.5679, 0.3442], ["O", 0.2833, 0.4591, 0.5351], ["Hf", 0.3666, 0.9646, 0.7745], ["B", 0.1269, 0.8882, 0.8158], ["B", 0.9492, 0.1689, 0.284], ["B", 0.9454, 0.7577, 0.7051], ["O", 0.1982, 0.1749, 0.8606], ["O", 0.7612, 0.9472, 0.6228], ["B", 0.1798, 0.9558, 0.4216], ["Hf", 0.3816, 0.3224, 0.6327], ["O", 0.4424, 0.4387, 0.6996], ["O", 0.3019, 0.0521, 0.5162], ["Hf", 0.671, 0.2294, 0.7735], ["O", 0.4465, 0.596, 0.7459], ["Hf", 0.1425, 0.6301, 0.7968], ["O", 0.8387, 0.1729, 0.6281], ["O", 0.9148, 0.8458, 0.7182], ["O", 0.9321, 0.6733, 0.5817], ["B", 0.5106, 0.7025, 0.2467], ["Hf", 0.7183, 0.2477, 0.6404], ["B", 0.4418, 0.1363, 0.6321], ["B", 0.8463, 0.07, 0.6152], ["Hf", 0.7022, 0.862, 0.475], ["O", 0.7432, 0.5475, 0.4519], ["O", 0.1078, 0.0078, 0.4297], ["O", 0.0097, 0.1678, 0.4041], ["O", 0.1481, 0.8365, 0.4357], ["B", 0.0343, 0.049, 0.5858], ["O", 0.8546, 0.2266, 0.4077], ["O", 0.8717, 0.2777, 0.5333], ["Hf", 0.7057, 0.9157, 0.3159], ["O", 0.2798, 0.6221, 0.4577], ["Hf", 0.5853, 0.3806, 0.4531], ["O", 0.9924, 0.1507, 0.6893], ["O", 0.0646, 0.6303, 0.3476], ["O", 0.0744, 0.3867, 0.3952], ["Hf", 0.372, 0.7501, 0.3198], ["O", 0.4571, 0.0239, 0.443], ["O", 0.0404, 0.6211, 0.4493], ["O", 0.4655, 0.3454, 0.4013], ["O", 0.4988, 0.0905, 0.364], ["O", 0.8411, 0.4631, 0.6122], ["B", 0.8321, 0.5537, 0.5841], ["O", 0.8304, 0.2745, 0.8046], ["O", 0.1947, 0.4671, 0.7772], ["O", 0.861, 0.6793, 0.8195], ["O", 0.4256, 0.8904, 0.5181], ["B", 0.1717, 0.4966, 0.7304], ["B", 0.5316, 0.0245, 0.33], ["Hf", 0.1505, 0.593, 0.402], ["B", 0.0774, 0.6631, 0.3003], ["O", 0.0477, 0.2683, 0.2969], ["O", 0.3837, 0.3607, 0.7996], ["O", 0.1853, 0.6093, 0.8636], ["O", 0.0726, 0.3627, 0.5684], ["O", 0.6501, 0.7437, 0.5854], ["B", 0.8091, 0.6672, 0.4674], ["Hf", 0.4866, 0.071, 0.5223], ["O", 0.6657, 0.3785, 0.792], ["O", 0.2458, 0.9909, 0.8228], ["O", 0.0647, 0.6081, 0.6185], ["Hf", 0.3476, 0.1967, 0.825], ["O", 0.0106, 0.182, 0.8529], ["O", 0.172, 0.4158, 0.6947], ["Hf", 0.2222, 0.0041, 0.584], ["O", 0.9625, 0.1079, 0.5922], ["Hf", 0.2792, 0.3653, 0.7487], ["O", 0.0339, 0.2476, 0.4953], ["O", 0.8605, 0.0033, 0.7742], ["B", 0.7439, 0.2029, 0.5286], ["Hf", 0.6117, 0.5858, 0.5512], ["O", 0.6334, 0.5812, 0.7442], ["O", 0.8503, 0.0704, 0.2718], ["B", 0.0366, 0.7291, 0.4494], ["O", 0.1485, 0.8208, 0.5877], ["Hf", 0.6678, 0.1326, 0.4137], ["B", 0.1096, 0.1796, 0.8329], ["O", 0.6121, 0.9327, 0.4345], ["Hf", 0.3739, 0.5294, 0.4726], ["O", 0.938, 0.3876, 0.8744], ["B", 0.516, 0.5418, 0.7285], ["O", 0.6636, 0.1972, 0.565], ["O", 0.2794, 0.9013, 0.712], ["O", 0.7785, 0.7972, 0.3053], ["Hf", 0.4233, 0.8173, 0.454], ["O", 0.1628, 0.0058, 0.7174], ["O", 0.0659, 0.7934, 0.6879], ["B", 0.7645, 0.6884, 0.2977], ["O", 0.5436, 0.7859, 0.3399], ["O", 0.4838, 0.2466, 0.5059], ["B", 0.7715, 0.9038, 0.7998], ["B", 0.9019, 0.0444, 0.4079], ["O", 0.8017, 0.8314, 0.8288], ["B", 0.7044, 0.8694, 0.583], ["O", 0.1303, 0.1856, 0.7806], ["B", 0.0526, 0.7042, 0.5969], ["O", 0.2908, 0.0237, 0.3951], ["Hf", 0.4939, 0.7749, 0.7586], ["O", 0.883, 0.9946, 0.4541], ["O", 0.9583, 0.3988, 0.6546], ["O", 0.5009, 0.1213, 0.8204], ["O", 0.3419, 0.448, 0.4064], ["B", 0.2015, 0.3905, 0.5689], ["O", 0.6772, 0.1288, 0.4903], ["O", 0.0706, 0.0354, 0.5396], ["O", 0.7562, 0.5845, 0.2911], ["O", 0.9573, 0.5004, 0.7997], ["O", 0.5141, 0.7146, 0.4759], ["O", 0.7255, 0.5199, 0.5598], ["O", 0.3211, 0.7797, 0.3901], ["O", 0.1275, 0.7853, 0.7981], ["O", 0.5317, 0.6032, 0.2483], ["B", 0.452, 0.4824, 0.2675], ["O", 0.1622, 0.5996, 0.725], ["O", 0.6459, 0.867, 0.7957], ["B", 0.9892, 0.2917, 0.5292], ["O", 0.4594, 0.2269, 0.8824], ["O", 0.3611, 0.7975, 0.7892], ["O", 0.9363, 0.7437, 0.4624], ["O", 0.7305, 0.295, 0.7085], ["O", 0.368, 0.1418, 0.7491], ["O", 0.6004, 0.0683, 0.6583], ["O", 0.5001, 0.4049, 0.2729], ["O", 0.546, 0.0396, 0.7428], ["O", 0.3324, 0.4444, 0.2824], ["B", 0.3593, 0.3462, 0.3905], ["Hf", 0.0416, 0.2933, 0.6459], ["B", 0.4061, 0.0418, 0.4007], ["B", 0.527, 0.1733, 0.8685], ["Hf", 0.0963, 0.1267, 0.4741], ["O", 0.2635, 0.2676, 0.3612], ["B", 0.8944, 0.8019, 0.8231], ["B", 0.91, 0.3889, 0.8263], ["O", 0.3302, 0.212, 0.572], ["O", 0.4166, 0.051, 0.5951], ["O", 0.9886, 0.6393, 0.2664], ["O", 0.6556, 0.0551, 0.3381], ["O", 0.87, 0.6301, 0.7102], ["B", 0.9779, 0.2665, 0.404], ["O", 0.4507, 0.9362, 0.3006], ["O", 0.8258, 0.9825, 0.371], ["O", 0.2763, 0.2298, 0.488], ["O", 0.0209, 0.8992, 0.821], ["Hf", 0.004, 0.0343, 0.7327], ["O", 0.0843, 0.0182, 0.6231], ["O", 0.4026, 0.7004, 0.253], ["O", 0.6555, 0.281, 0.4271], ["Hf", 0.2119, 0.3885, 0.336], ["O", 0.6207, 0.1665, 0.8917], ["O", 0.5399, 0.2544, 0.6377], ["H", 0.9017, 0.6029, 0.2781], ["H", 0.6887, 0.8218, 0.2232], ["H", 0.5915, 0.4498, 0.2713], ["H", 0.209, 0.7578, 0.2484], ["H", 0.0079, 0.4677, 0.8847], ["H", 0.6422, 0.2066, 0.9235], ["H", 0.9519, 0.1863, 0.8306], ["H", 0.2309, 0.574, 0.8791]]}, "definitions": "The barrier for holes is the channel's valence edge less the insulator's, and that for electrons is the insulator's conduction edge less the channel's. By our own rule, the glass's valence edge passes over one filled level for every 20 anions, which in oxides usually puts it 0.2 to 0.7 eV under the highest, and with nitrogen can put it further. Its conduction edge passes over up to as many empty levels that are spread over fewer than ten atoms.", "run_times": ["r²SCAN and HSE06 on the channel in our DFT code, 2 runs (3 to 12 atoms): 17 to 235 s each on 16 vCPUs (AMD EPYC, Intel Xeon).", "melt, quench and vibrations of the glass with PET-MAD, 6 runs (116 atoms): 936 to 1,379 s each on 4 vCPUs (Intel Xeon).", "r²SCAN relaxation of the glass in our DFT code, 6 runs (116 atoms): 225 to 926 s each on 16 vCPUs (AMD EPYC).", "levels of the glass in our DFT code, once with HSE06 and twice with dielectric-dependent PBE0, 6 runs (116 atoms): 407 to 708 s each on 16 vCPUs (AMD EPYC, Intel Xeon).", "melt and quench of the film with PET-MAD, 16 runs (174 atoms): 967 to 1,529 s each on 4 vCPUs (Intel Xeon).", "relaxation of the sheet on the film with PET-MAD and D3, 16 runs (210 atoms): 500 to 803 s each on 4 vCPUs (AMD EPYC).", "r²SCAN+rVV10 relaxation of the stack in our DFT code, 16 runs (210 atoms): 131 to 244 s each on 16 vCPUs (AMD EPYC)."]}